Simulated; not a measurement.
{"formula": "Ca2MnCrN4", "space_group": "Pmmn", "property": "altermagnetism and spin splitting", "method": {"name": "r²SCAN", "program": "dft", "known_error": "Its classing of a given order agreed with a second analysis for all 137 antiferromagnets in our tests, so it is as sure as the calculated order and structure."}, "notes": ["These values belong to the calculated collinear order, which may well not be the real one, and another order would have others.", "The remaining notes are on the crystal's structure and ground state.", "r²SCAN can give a metal moments that are too large, or that the real one lacks, and can choose the wrong order."], "caution": "The crystal's structure or ground state is in some doubt; see the notes after the results.", "values": {"is_altermagnet": false, "largest_spin_moment_within_a_sphere_μB": 3.37}, "structure": {"origin_choice": 2, "cell": {"a": 5.526, "b": 6.746, "c": 5.696}, "sites": [["Ca", "4e", 0.25, 0.497, 0.2302], ["Mn", "2a", 0.25, 0.25, 0.7675], ["Cr", "2b", 0.25, 0.75, 0.7974], ["N", "4e", 0.25, 0.5273, 0.6423], ["N", "4f", -0.0051, 0.25, 1.0107]], "relaxed_in": "r²SCAN", "starting_structure": "a calculated one from the Alexandria database"}, "ground_state": {"method": "r²SCAN", "program": "dft", "energy_above_hull_meV_per_atom": 81, "magnetic_order": "antiferromagnetic"}, "notes_on_the_results": {"notes": ["In the calculated order, spins are opposed in all of the Mn–Mn pairs at 5.10 Å and in all at 5.32 Å. The real crystal's pattern can be another.", "It isn't an altermagnet, since an inversion takes one spin's atoms to the other's, which makes the two spins' bands the same at every k-point. None of the orders that were searched is one.", "The remaining notes are on the crystal's structure and ground state.", "The ground state's bands, in r²SCAN, touch or overlap only slightly, and that functional can close a real gap."]}}